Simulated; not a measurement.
{"formula": "Zr2V4Al3N3", "space_group": "C2/c", "property": "magnetic moments under pressure", "method": {"name": "r²SCAN, from cells of slightly less and more volume with the shape and atoms relaxed, at 0 K", "program": "dft", "known_error": "In our tests of r²SCAN on three strongly magnetic metals, the net moment's fall with pressure was within 12% of the measured one in two of them, but three times too small in YFe₂, and in 29 crystals whose d ln m/d ln V was 1 or more, another meta-GGA found no magnetic order in half, and typically differed by a factor of two in the rest."}, "caution": "The crystal's structure or ground state is in some doubt; see the notes after the results.", "structure": {"cell": {"a": 9.046, "b": 5.237, "c": 13.372, "beta": 103.05}, "sites": [["Zr", "8f", 0.0431, 0.0815, 0.8853], ["V", "8f", 0.1082, 0.4141, 0.0741], ["V", "8f", 0.2266, 0.4181, 0.4259], ["Al", "4e", 0, 0.4299, 0.25], ["Al", "8f", 0.2435, 0.1602, 0.2499], ["N", "4c", 0.25, 0.25, 0], ["N", "8f", 0.0819, 0.2457, 0.4999]], "relaxed_in": "r²SCAN", "starting_structure": "a calculated one from the Open Quantum Materials Database"}, "values": {"log_moment_slope_with_log_volume": 9.38, "hydrostatic_bulk_modulus_GPa": 159}, "ground_state": {"method": "r²SCAN", "program": "dft", "energy_above_hull_meV_per_atom": 4, "magnetic_order": "antiferromagnetic"}, "notes_on_the_results": {"notes": ["With 2% less and more volume (steps of 0.02 in ln V), and the shape and atoms relaxed, in the same magnetic order, the pressure changes by +3.40 and −2.98 GPa, which is a bulk modulus of 159 GPa. Each 1% of volume changes a by 0.35%, b by 0.36% and c by 0.28%, and the angles too.", "The integral of the spin density's size, which is 0.30 μB per atom, changes by −18.07% when squeezed and by +19.44% when stretched, so d ln m/d ln V is 9.38.", "The remaining notes are on the crystal's structure and ground state.", "Only some starts reach its moments, and DFT often gives such a metal moments that the real one lacks, so this one's may not be real."]}, "run_times": {"this_property": ["r²SCAN relaxation in a fixed cell, 7 runs (24 atoms, 297 k-points, spin-polarised): from 3.1 min (3 steps) to 8.0 min (4 steps) on 16 vCPUs (Intel Xeon), summing to 35 min."]}}